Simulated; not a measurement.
{"formula": "Ag6OsF12", "space_group": "R-3", "property": "electric field gradients and quadrupole couplings", "method": {"name": "r²SCAN", "program": "dft", "known_error": "These runs use the DFT code's usual PAW data, as the ground state did."}, "notes": ["The gradients are for atoms at rest. Vzz is the tensor's principal value of largest size. A coupling is the size of eQVzz/h, for the isotope's tabulated quadrupole moment Q (Stone, IAEA, INDC(NDS)-0833, 2021). A site's number counts its element's sites in the structure's order.", "Spin–orbit coupling is left out, which can move the gradients at and beside Os. In our tests it moved some heavy elements' by next to nothing, and Bi's in Bi₂Se₃ by over half.", "We haven't compared a gradient at Os with measurement, so the known error doesn't cover it.", "The gradients are those of the magnetic state, whose order, uneven filling of the orbitals or slight distortion can give a site a gradient or an asymmetry that the structure's symmetry forbids. Where it makes a site's atoms differ, the largest is given. An NQR line leaves out the hyperfine field of that order, which would split it.", "The gradient at Os depends on how its open d shell is filled, which spin–orbit coupling, left out here, can change. In our tests on four salts of Fe with nearly degenerate d orbitals, the splittings were mostly 1.6 to 3 times too large.", "The remaining notes are on the crystal's structure and ground state.", "The ground state's band edges weren't searched for again with spin–orbit coupling, so its gap with that may be too wide. The ground state's two gaps alone don't show whether spin–orbit coupling has inverted the bands.", "The magnetic orders were compared without spin–orbit coupling, which is strong on Os, and can change which is lowest.", "r²SCAN can choose the wrong magnetic order, or give one to a crystal that really has none."], "caution": "Some of these results are doubtful; see the notes after them.", "values": {"sites": {"Ag": {"Vzz_1e21_V_per_m2": -5.16, "asymmetry": 0.86}, "Os": {"Vzz_1e21_V_per_m2": 4.46, "asymmetry": 0.0, "Vzz_axis": "along c", "isotope": "189Os", "quadrupole_coupling_size_MHz": 92.7, "highest_NQR_line_MHz": 46.3}, "F1": {"Vzz_1e21_V_per_m2": 6.1, "asymmetry": 0.39}, "F2": {"Vzz_1e21_V_per_m2": 13.1, "asymmetry": 0.09}}}, "structure": {"cell": {"a": 10.183, "c": 9.89}, "sites": [["Ag", "18f", 0.0307, 0.243, 0.6412], ["Os", "3a", 0, 0, 0], ["F", "18f", 0.014, 0.2274, 0.3936], ["F", "18f", 0.0572, 0.175, 0.8922]], "relaxed_in": "r²SCAN", "starting_structure": "a calculated one from the Alexandria database"}, "ground_state": {"method": "r²SCAN", "program": "dft", "energy_above_hull_meV_per_atom": 28, "magnetic_order": "antiferromagnetic"}, "notes_on_the_results": {"notes": ["By Löwdin's projections in the DFT code, Os's d orbitals hold 5.43 electrons, and dxy + dx²−y² − (dxz + dyz)/2 − dz² is 0.00, with z along the axis of Vzz. These counts move charge from anions to cations, so they compare only between sites with like neighbours, and to about 0.03 electron. A positive imbalance makes Vzz more positive, but uneven p orbitals, which aren't counted, often outweigh it.", "Where the asymmetry is near 1, Vzz's sign and axis say little.", "The remaining notes are on the crystal's structure and ground state.", "Without a U, the gap in r²SCAN of a compound with moments on an open d shell can be several times too narrow."]}, "run_times": {"this_property": ["r²SCAN single point with electric field gradients (38 atoms, 162 k-points, spin-polarised): 60 s on 16 vCPUs (Intel Xeon).", "r²SCAN single point (38 atoms, 162 k-points, spin-polarised): 2.8 min on 16 vCPUs (Intel Xeon).", "Together these used 61 vCPU-minutes."]}}